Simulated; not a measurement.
{"formula": "Na2CuAlF7", "space_group": "Imma", "property": "magnetic ground state among collinear orders", "method": {"name": "r²SCAN", "program": "dft", "known_error": "On insulators without a U in our tests, it told rightly whether a magnet has a net moment or is an antiferromagnet in 124 of 135, missed measured ordered moments by 0.4 μB on average, and gave an order to 9 of 22 that really have none. Its competing phases and elements may have used any of our builds. Put on one zero, their energies agreed within 0.13 meV per atom in nine of ten, but about one magnetic run in fifty ended in another state."}, "notes": ["The moments are spins alone, and a site's is that within a sphere whose radius is about 0.4 of its atom's shortest bond."], "caution": "Some of these results are doubtful; see the notes after them.", "values": {"magnetic_order": "antiferromagnetic", "kind_of_order_is_decided_in_this_method": true, "net_moment_μB_per_formula_unit": 0.0, "site_moments_μB": {"Cu": [0.78, -0.78]}, "list_of_orders": [{"order": "the ground state's order (spins opposed in all of the Cu–Cu pairs at 3.44 Å, none at 6.31 Å and none at 7.44 Å)", "energy_meV_per_magnetic_atom": -18.4}, {"order": "spins opposed in all of the Cu–Cu pairs at 3.44 Å, half at 6.31 Å and all at 7.44 Å", "energy_meV_per_magnetic_atom": -18.2}, {"order": "spins opposed in all of the Cu–Cu pairs at 3.44 Å, all at 6.31 Å and none at 7.44 Å", "energy_meV_per_magnetic_atom": -18.1}, {"order": "spins opposed in half of the Cu–Cu pairs at 3.44 Å, half at 6.31 Å and none at 7.44 Å", "energy_meV_per_magnetic_atom": -8.9}, {"order": "parallel spins", "energy_meV_per_magnetic_atom": 0}]}, "structure": {"cell": {"a": 6.885, "b": 10.171, "c": 7.437}, "sites": [["Na", "4a", 0, 0, 0], ["Na", "4c", 0.25, 0.25, 0.25], ["Cu", "4d", 0.25, 0.25, 0.75], ["Al", "4b", 0, 0, 0.5], ["F", "4e", 0, 0.25, 0.8529], ["F", "8h", 0, 0.0794, 0.2772], ["F", "16j", 0.1911, 0.1126, 0.5581]], "relaxed_in": "r²SCAN", "starting_structure": "a calculated one from the Open Quantum Materials Database"}, "ground_state": {"method": "r²SCAN", "program": "dft", "energy_above_hull_meV_per_atom": 19}, "notes_on_the_results": {"notes": ["By their coarse meshes of k-points, the list's energies can be several meV off.", "Spins are opposed in all of the Cu–Cu pairs at 3.44 Å. The spins form alternating (100) layers, 3.4 Å apart.", "This is the lowest state found from nine collinear starts. The list's distances and energies, per Cu, are from rougher runs with fewer k-points, on the structure relaxed from parallel spins. With the two compared states relaxed and with the full k-points, this state lies 19.4 meV per Cu below parallel spins. The list leaves out further states, from −8.9 up.", "Without a U, the gap in r²SCAN of a compound with moments on an open d shell can be several times too narrow."]}}